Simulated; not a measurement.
{"formula": "YSbO4", "space_group": "I4_1/a", "property": "elastic stiffness", "method": {"name": "r²SCAN, from the stresses under strains of about 1% with the atoms relaxed, at 0 K", "program": "dft", "known_error": "In our tests of r²SCAN on semiconductors and insulators without moments, the bulk modulus was typically 6% from the measured one (167 crystals), and the shear modulus 4%, mostly too high (57)."}, "notes": ["The constants are the independent ones, in Voigt's notation, with x along a and y in the plane of a and b.", "The values leave out spin–orbit coupling.", "The remaining notes are on the crystal's structure and ground state.", "The gap in r²SCAN is typically 20 to 30% too narrow, by our tests."], "caution": "The crystal's structure or ground state is in some doubt; see the notes after the results.", "values": {"bulk_modulus_GPa": null, "shear_modulus_GPa": null, "young_modulus_GPa": null, "poisson_ratio": null, "elastically_stable": null, "elastic_constants_GPa": {"C11": 268, "C12": 128, "C13": 74.8, "C33": 218, "C44": 35.5, "C66": 27.5, "C16": 44.7}, "density_g_per_cm3": 6.04}, "structure": {"origin_choice": 2, "cell": {"a": 5.212, "c": 11.11}, "sites": [["Y", "4a", 0, 0.25, 0.125], ["Sb", "4b", 0, 0.25, 0.625], ["O", "16f", 0.1805, 0.0034, 0.2864]], "relaxed_in": "r²SCAN", "starting_structure": "a calculated one from the Alexandria database"}, "ground_state": {"method": "r²SCAN", "program": "dft", "energy_above_hull_meV_per_atom": 55, "magnetic_order": "none"}, "notes_on_the_results": {"notes": ["No moduli are given, since a strain in the proportions ε₁ = −0.3, ε₂ = 0.3, ε₆ = 1 costs too little to tell whether the crystal is mechanically stable.", "The remaining notes are on the crystal's structure and ground state.", "The crystal lies 55 meV per atom above another structure of this formula, one from the Materials Project in space group P-1."]}, "run_times": {"this_property": ["r²SCAN relaxation in a fixed cell for the elastic constants, 4 runs (12 atoms, 128 k-points): from 10 s (4 steps) to 28 s (5 steps) on 16 vCPUs (Intel Xeon), summing to 76 s.", "r²SCAN relaxation in a fixed cell for the elastic constants (12 atoms, 128 k-points, 1 step): 14 s on 4 vCPUs (Intel Xeon).", "Together these used 21 vCPU-minutes."]}}